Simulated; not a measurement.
{"subject": "Diffusion of one Mo adatom on bare GaAs(110)", "series": ["Adatoms on bare GaAs(110), in which the adatom changes", "Mo adatoms on bare faces of compounds and semiconductors, in which the substrate changes"], "substrate": "The cell has Ga₃₀As₃₀ and one adatom, in 11.98 × 11.30 Å at 90°, and is 24.0 Å high. The slab was cut from the bulk crystal, with 5 atomic layers and a bare, relaxed back. The lowest 2 are held. Its lattice constants are r²SCAN+rVV10's. The clean slab was relaxed in each semilocal method, also from one random shake, which found nothing lower by over 0.02 eV.", "method": {"r²SCAN+rVV10": "Plane-wave PAW in the DFT code, with a cutoff of 450 eV (the middle of a smooth one), 2 × 2 k-points shifted off Γ, Gaussian smearing of 0.01 eV extrapolated to zero, and a dipole correction. Spin is collinear, with a free moment. Each site and saddle is converged to 0.03 eV/Å on DFT's own forces, and each saddle's DFT curvature along its path is negative or nearly zero, unless a doubt says otherwise. Forces had an SCF tolerance of 1e-6 eV an atom, which is looser than the default. Each energy had the default, and the program's search for lower electronic states.", "rev-vdW-DF2": "Converged in the same way in the same cell, with a cutoff of 420 eV. r²SCAN+rVV10's points didn't give its barriers, so it had a search of its own, from those paths.", "PBEsol": "Converged in the same way in the same cell, with a cutoff of 420 eV. r²SCAN+rVV10's points didn't give its barriers, so it had a search of its own, from those paths.", "HSE06+D3(BJ)": "Single points on r²SCAN+rVV10's structures, at 420 eV, with the search for lower electronic states. D3 has its published weights, under which its coefficients can jump along a path, so the barriers are HSE06's without it. Only each route's highest saddle was repeated.", "search": "The learned potential PET-MAD-S v1.6.0 and then PET-OMat-S v1.0.0, corrected to this case's 500 r²SCAN+rVV10 points, proposed the structures. From 16 unlike places it found 14 sites and traced 37 paths between sites. Exchange with the surface's atoms isn't covered. Every energy here is DFT's, but which sites a saddle joins, and the stability of each point in other directions, rest on that corrected potential. Its last rounds also let routes stop at minima beneath the surface that lie above the lowest site, and those then count among its sites.", "left_out": "The energies have no zero-point or thermal part, and no spin–orbit coupling. The cell is neutral, and the surface has no defects but those named."}, "known_errors": ["Against 87 measured barriers on flat faces, mostly of metals, r²SCAN+rVV10's median error is 26% (0.08 eV), more often too high than too low, which misses our mark of 20%. Between cases that share an adatom or a substrate and differ by over 0.1 eV, it has the right order in 169 of 186 pairs, with a mean error of 47% of the mean difference. The measurements have errors too, and those of different laboratories sometimes differ severalfold. Only 9 of them aren't on metals (Ge(001), Si(001), TiO2(110), graphene), and there the median error is 31% (0.09 eV), or 26% in PBEsol.", "Against 26 measured adsorption energies of metal atoms, nearly all on metals, r²SCAN+rVV10's median error is 26% (0.53 eV; always guessing the measured median gives 15%), and it binds too strongly in 21. That misses our mark of 10%.", "A harder search from other starts, begun on another potential, was made for 19 random cases of this sort (4 slower ones, on the less symmetric faces above all, had not ended, and may do worse). It changed 1 of 18 barriers by over 0.03 eV (+0.12 eV), and 3 more had a value in only one of the searches. Rearranged structures are only met by chance, and it met one over 0.1 eV below the usual search's lowest in 4 of those cases. In one its lowest site was 0.1 eV (3%) lower.", "Thicker or wider slabs of this sort weren't tried with an adatom."], "meanings": "An adsorption energy is from the clean slab and the free atom, and is negative where the atom binds. A barrier for hopping is the highest saddle on the lowest route that was found from the adatom's lowest site to a copy of it, less that site's energy. A structure counts as rearranged, and not as a site, if an atom of the slab has left its place, or if the adatom lies over 2 Å below where it would touch the slab from above (by covalent radii).", "doubts": ["Some of these results are doubtful; see the notes after them."], "energies_eV": {"barrier for hopping, in the easiest direction": {"r²SCAN+rVV10": 0.853, "rev-vdW-DF2": 1.008, "HSE06": 0.759}, "barrier for hopping, in any other direction": {"r²SCAN+rVV10": 1.258, "HSE06": 1.366}, "adsorption energy": {"r²SCAN+rVV10": -2.887, "rev-vdW-DF2": -3.418, "PBEsol": -3.805, "HSE06+D3(BJ)": -2.922}, "adsorption energy in the rearranged structure": {"r²SCAN+rVV10": -3.097}}, "not_found": ["PBEsol has no barrier for hopping in the easiest direction, as it didn't converge on a saddle at the top of the path.", "rev-vdW-DF2 has no barrier for hopping in any other direction, as it didn't converge on a saddle at the top of the path.", "PBEsol has no barrier for hopping in any other direction, as it didn't converge on a saddle at the top of the path."], "agreement_between_methods": ["The barrier for hopping spans 0.249 eV among these 3 methods, or 29% of their mean size.", "The adsorption energy spans 0.918 eV among these 4 methods, or 28% of their mean size.", "They agree on the sign of each energy that more than one of them gives."], "routes_in_r²SCAN+rVV10": {"barrier for hopping, in the easiest direction": "The route runs along the [1-10] chains. On the corrected potential the route has 3 moves, of 0.2, 2.3 and 2.3 Å, and advances by (4.0, 0.0) Å. A move of under 0.3 Å is the surface's own rearrangement, such as a dimer's flip.", "barrier for hopping, in any other direction": "The route runs across the [1-10] chains. On the corrected potential the route has 7 moves, of 2.0, 0.4, 0.8, 2.0, 1.6, 0.8 and 2.2 Å, and advances by (0.0, -5.7) Å. It stops at a minimum beneath the surface. "}, "sites_and_saddles_in_r²SCAN+rVV10": {"lowest site": {"nearest_neighbours_A": "1 Ga at 2.50, 1 Ga at 2.68, 1 As at 2.70, 1 Ga at 2.71, 1 As at 2.72, 1 As at 2.79, 1 As at 2.80", "height_over_the_clean_slab's_outermost_atom_A": -0.36, "most_displaced_atom_of_the_slab": "Ga, by 0.88 Å", "adatom's_Bader_charge_e": 0.62, "adatom's_Hirshfeld_moment_muB": 2.83, "cell's_moment_muB": 4.0, "highest_filled_and_lowest_empty_level_at_the_sampled_k_points_from_the_vacuum_eV": {"r²SCAN+rVV10": [-4.76, -4.13], "HSE06+D3(BJ)": [-4.85, -3.85]}, "atoms_around_the_adatom_A": "Mo 0.00 0.00 0.00; Ga 2.15 1.21 0.44; Ga -2.19 1.55 -0.04; As 1.91 -0.22 -1.90; Ga -0.04 -1.75 -2.07; As -0.07 2.70 0.35; As -0.08 -2.78 0.23; As -2.07 -0.22 -1.88"}, "saddle of the hop in the easiest direction": {"energy_over_the_lowest_site_eV": 0.853, "nearest_neighbours_A": "1 Ga at 2.53, 1 As at 2.54, 1 As at 2.63, 1 Ga at 2.82", "height_over_the_clean_slab's_outermost_atom_A": 0.08, "most_displaced_atom_of_the_slab": "Ga, by 0.72 Å", "adatom's_Bader_charge_e": 0.58, "adatom's_Hirshfeld_moment_muB": 3.41, "cell's_moment_muB": 4.0, "highest_filled_and_lowest_empty_level_at_the_sampled_k_points_from_the_vacuum_eV": {"r²SCAN+rVV10": [-4.82, -3.79], "HSE06+D3(BJ)": [-4.9, -3.55]}, "adatom's_rough_share_of_the_motion_along_the_path": 0.91, "atoms_around_the_adatom_A": "Mo 0.00 0.00 0.00; Ga -1.10 2.27 -0.07; As -0.89 0.43 -2.34; As 1.15 -2.37 -0.14; Ga 1.13 -1.03 -2.38; As -2.82 -2.16 -0.08; Ga -0.92 -3.46 -0.76; As 1.05 3.59 -0.03; Ga -2.87 -0.99 -2.27; Ga 2.96 2.30 -0.69; As 3.08 0.45 -2.29"}, "saddle of the hop in another direction": {"energy_over_the_lowest_site_eV": 1.258, "place": "beneath the surface", "nearest_neighbours_A": "1 Ga at 2.39, 1 As at 2.61, 1 Ga at 2.69, 1 As at 2.73, 1 As at 2.83", "height_over_the_clean_slab's_outermost_atom_A": -1.71, "most_displaced_atom_of_the_slab": "As, by 1.07 Å, with its neighbours 1 Ga at 2.38, 1 Ga at 2.44, 1 Mo at 2.61 Å", "adatom's_Bader_charge_e": 0.57, "adatom's_Hirshfeld_moment_muB": 1.5, "cell's_moment_muB": 2.0, "highest_filled_and_lowest_empty_level_at_the_sampled_k_points_from_the_vacuum_eV": {"r²SCAN+rVV10": [-5.02, -4.44], "HSE06+D3(BJ)": [-5.26, -4.17]}, "adatom's_rough_share_of_the_motion_along_the_path": 0.25, "atoms_around_the_adatom_A": "Mo 0.00 0.00 0.00; Ga 1.84 1.44 -0.49; As 0.76 -0.45 2.46; Ga -1.17 -1.66 1.77; As -0.66 2.62 -0.42; As 1.24 -0.03 -2.54; As -0.73 -2.78 -0.42; Ga 2.67 -0.88 1.00; Ga -0.81 -1.43 -2.52; Ga -2.72 1.29 -0.43; As -2.93 0.07 1.73; As -2.80 0.00 -2.53"}, "other site 1": {"energy_over_the_lowest_site_eV": 0.603, "nearest_neighbours_A": "1 As at 2.52, 1 Ga at 2.56, 2 As at 2.66, 2 Ga at 2.98", "height_over_the_clean_slab's_outermost_atom_A": -0.06, "most_displaced_atom_of_the_slab": "Ga, by 0.58 Å", "adatom's_Bader_charge_e": 0.56, "adatom's_Hirshfeld_moment_muB": 3.01, "cell's_moment_muB": 4.0, "highest_filled_and_lowest_empty_level_at_the_sampled_k_points_from_the_vacuum_eV": {"r²SCAN+rVV10": [-4.71, -3.88]}, "atoms_around_the_adatom_A": "Mo 0.00 0.00 0.00; As 0.00 0.95 -2.33; Ga 0.00 2.56 -0.08; As -1.97 -1.78 0.07; As 1.97 -1.78 0.07; Ga -1.99 -0.48 -2.16; Ga 2.00 -0.48 -2.16; Ga 0.00 -3.05 -0.57"}, "other site 2": {"energy_over_the_lowest_site_eV": 1.394, "nearest_neighbours_A": "1 Ga at 2.51, 2 As at 2.55", "height_over_the_clean_slab's_outermost_atom_A": 1.4, "most_displaced_atom_of_the_slab": "Ga, by 0.63 Å", "adatom's_Bader_charge_e": 0.5, "adatom's_Hirshfeld_moment_muB": 3.79, "cell's_moment_muB": 4.0, "highest_filled_and_lowest_empty_level_at_the_sampled_k_points_from_the_vacuum_eV": {"r²SCAN+rVV10": [-4.33, -3.54]}, "atoms_around_the_adatom_A": "Mo 0.00 0.00 0.00; Ga 0.00 -1.84 -1.70; As 2.02 -0.22 -1.54; As -2.03 -0.22 -1.54; Ga 1.99 1.08 -3.59; Ga -2.00 1.08 -3.59"}, "rearranged structure": {"energy_over_the_lowest_site_eV": -0.21, "place": "beneath the surface", "nearest_neighbours_A": "1 As at 2.23, 1 Ga at 2.39, 1 Ga at 2.43, 1 Ga at 2.59, 1 As at 2.66", "height_over_the_clean_slab's_outermost_atom_A": -1.0, "most_displaced_atom_of_the_slab": "As, by 1.80 Å, with its neighbours 1 Mo at 2.23 Å", "adatom's_Bader_charge_e": 0.45, "adatom's_Hirshfeld_moment_muB": 0.0, "highest_filled_and_lowest_empty_level_at_the_sampled_k_points_from_the_vacuum_eV": {"r²SCAN+rVV10": [-5.17, -3.78]}, "atoms_around_the_adatom_A": "Mo 0.00 0.00 0.00; As 0.17 0.12 2.22; Ga -2.18 0.81 0.53; Ga 2.33 0.58 0.34; Ga 0.14 2.40 -0.98; As -1.77 -1.55 -1.24; As 2.10 -1.52 -1.22; Ga 0.15 -3.07 -1.24; As 0.15 1.29 -3.24; Ga -1.83 -0.16 -3.23; Ga 2.14 -0.15 -3.24"}}, "in_the_other_searches": {"rev-vdW-DF2": {"lowest site": {"nearest_neighbours_A": "2 Ga at 2.56, 1 As at 2.61, 1 Ga at 2.72, 2 As at 2.72, 1 As at 2.91", "size_of_the_adatom's_moment_muB": 1.68}, "saddle of the easiest hop": {"nearest_neighbours_A": "1 Ga at 2.44, 1 As at 2.58, 1 As at 2.68, 1 Ga at 2.93", "size_of_the_adatom's_moment_muB": 2.83}}, "PBEsol": {"lowest site": {"nearest_neighbours_A": "2 Ga at 2.55, 1 As at 2.60, 1 Ga at 2.69, 1 As at 2.69, 1 As at 2.70, 1 As at 2.87", "size_of_the_adatom's_moment_muB": 1.63}}}, "clean_surface": {"band_edges_on_a_Γ_centred_2x2_mesh_from_the_vacuum_eV": {"r²SCAN+rVV10": [-5.17, -4.16], "HSE06+D3(BJ)": [-5.33, -4.0]}, "the_same_at_the_k_points_of_the_adatom's_runs,_which_can_miss_the_edges": {"r²SCAN+rVV10": [-5.54, -3.85], "HSE06+D3(BJ)": [-5.7, -3.67]}}, "free_atom": {"moment_muB": {"r²SCAN+rVV10": 6.0, "rev-vdW-DF2": 6.0, "PBEsol": 6.0, "HSE06+D3(BJ)": 6.0}}, "notes_on_the_results": {"doubts": ["The search in r²SCAN+rVV10 ended with a site or path that DFT hadn't converged and that might change a barrier.", "The search met a structure in which the atom has gone beneath the surface, or displaced or reacted with its atoms, and which is 0.21 eV lower in r²SCAN+rVV10, 0.72 eV lower in rev-vdW-DF2 and 0.70 eV lower in PBEsol. So any barriers are those of a metastable adatom, and the barrier to that structure, which wasn't calculated, may be lower.", "In r²SCAN+rVV10, rev-vdW-DF2 and PBEsol a path between sites that is lower than the hop leads down into a rearranged structure, on the corrected potential. It wasn't counted as a hop, so the atom may well sink or react before it hops, and no rates are given.", "At the lowest site the atom lies within the top layers, with six or more of their atoms around it, so it is no ordinary adatom.", "The saddle of the hop in another direction lies beneath the surface.", "For the lowest site, the program warned in HSE06+D3(BJ) that D3's coefficients switch near this geometry, which affects the adsorption energy.", "In rev-vdW-DF2 the spin differs between a site and its saddle. The barrier assumes that it changes freely, and a crossing of the two states elsewhere on the path could lie higher.", "In r²SCAN+rVV10 and HSE06+D3(BJ) the spin differs between a site and its saddle. The barrier assumes that it changes freely, and a crossing of the two states elsewhere on the path could lie higher.", "The methods give the adatom unlike spins at its lowest site, with 2.8 μB in r²SCAN+rVV10, 1.7 μB in rev-vdW-DF2, 1.6 μB in PBEsol and 3.0 μB in HSE06+D3(BJ)."]}, "run_times": ["r²SCAN+rVV10 relaxation of a clean slab (60 atoms): 88 s on 16 vCPUs (AMD EPYC).", "search for sites and paths on the learned potential PET-MAD-S v1.6.0 (61 atoms): 202 s on 8 vCPUs (Intel Xeon).", "r²SCAN+rVV10 single points that steer the search in the DFT code, 62 runs (61 atoms): 81 to 797 s each on 16 vCPUs (AMD EPYC, AMD EPYC 9755, Intel Xeon, Intel Xeon 6975P-C).", "search for sites and paths on the learned potential PET-OMat-S v1.0.0, corrected to the DFT points so far, 13 runs (61 atoms): 107 to 2,526 s each on 8 vCPUs (AMD EPYC, Intel Xeon).", "r²SCAN+rVV10 points that settle a minimum, and its search for lower states, in the DFT code, 6 runs (61 atoms): 283 to 878 s each on 16 vCPUs (AMD EPYC).", "r²SCAN+rVV10 points that settle a saddle, and its search for lower states, in the DFT code, 40 runs (61 atoms): 311 to 4,167 s each on 16 vCPUs (AMD EPYC, Intel Xeon, Intel Xeon 6975P-C).", "search for sites and paths on the learned potential PET-OMat-S v1.0.0, corrected to the DFT points so far, 23 runs (61 atoms): 254 to 5,646 s each on 16 vCPUs (AMD EPYC, Intel Xeon).", "r²SCAN+rVV10 single points that steer the search in the DFT code, 6 runs (61 atoms): 12 to 24 s each on one H100.", "r²SCAN+rVV10 points that settle a saddle, and its search for lower states, in the DFT code, 4 runs (61 atoms): 31 to 150 s each on one H100.", "r²SCAN+rVV10 single point of a clean slab, with the search for lower states, in the DFT code (60 atoms): 107 s on 16 vCPUs (AMD EPYC).", "r²SCAN+rVV10 states of a free atom in the DFT code (1 atoms): 25 s on 8 vCPUs (AMD EPYC).", "r²SCAN+rVV10 single point of a clean slab, for its band edges, in the DFT code (60 atoms): 7 s on one H200.", "r²SCAN+rVV10 single points for the adatom's vibrations in the DFT code, 2 runs (61 atoms): 246 to 610 s each on 16 vCPUs (AMD EPYC).", "rev-vdW-DF2 relaxation of a clean slab, 2 runs (60 atoms): 38 to 86 s each on 16 vCPUs (AMD EPYC, Intel Xeon).", "rev-vdW-DF2 single point of a clean slab, with the search for lower states, in the DFT code (60 atoms): 60 s on 16 vCPUs (AMD EPYC).", "rev-vdW-DF2 states of a free atom in the DFT code (1 atoms): 18 s on 8 vCPUs (AMD EPYC).", "rev-vdW-DF2 points that settle a minimum, and its search for lower states, in the DFT code (61 atoms): 698 s on 16 vCPUs (Intel Xeon).", "rev-vdW-DF2 points that settle a saddle, and its search for lower states, in the DFT code (61 atoms): 370 s on 16 vCPUs (AMD EPYC).", "rev-vdW-DF2 points that settle a saddle, and its search for lower states, in the DFT code, 9 runs (61 atoms): 32 to 306 s each on one H100.", "rev-vdW-DF2 single points that steer the search in the DFT code, 17 runs (61 atoms): 12 to 25 s each on one H100.", "rev-vdW-DF2 points that settle a minimum, and its search for lower states, in the DFT code, 3 runs (61 atoms): 41 to 65 s each on one H100.", "PBEsol relaxation of a clean slab, 2 runs (60 atoms): 19 to 67 s each on 16 vCPUs (AMD EPYC, Intel Xeon).", "PBEsol single point of a clean slab, with the search for lower states, in the DFT code (60 atoms): 86 s on 16 vCPUs (Intel Xeon).", "PBEsol states of a free atom in the DFT code (1 atoms): 10 s on 8 vCPUs (AMD EPYC).", "PBEsol points that settle a minimum, and its search for lower states, in the DFT code (61 atoms): 436 s on 16 vCPUs (AMD EPYC).", "PBEsol points that settle a saddle, and its search for lower states, in the DFT code (61 atoms): 303 s on 16 vCPUs (AMD EPYC).", "PBEsol points that settle a saddle, and its search for lower states, in the DFT code, 10 runs (61 atoms): 32 to 131 s each on one H100.", "PBEsol single points that steer the search in the DFT code, 23 runs (61 atoms): 13 to 37 s each on one H100.", "PBEsol points that settle a minimum, and its search for lower states, in the DFT code, 3 runs (61 atoms): 26 to 74 s each on one H100.", "HSE06+D3(BJ) single point of a clean slab, with the search for lower states, in the DFT code (60 atoms): 33 s on one H200.", "HSE06+D3(BJ) states of a free atom in the DFT code (1 atoms): 21 s on 8 vCPUs (AMD EPYC).", "HSE06+D3(BJ) single point of a clean slab, for its band edges, in the DFT code (60 atoms): 12 s on one H200.", "HSE06+D3(BJ) single points, with the search for lower states, in the DFT code (61 atoms): 137 s on one H100.", "r²SCAN+rVV10 points that settle a minimum, and its search for lower states, in the DFT code (61 atoms): 64 s on one H100."]}